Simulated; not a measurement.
{"formula": "CeMn2B6", "space_group": "Immm", "property": "Bader charges", "method": {"name": "r²SCAN, with Bader's analysis of the density", "program": "our DFT code", "known_error": "In our tests on over 100 crystals, our DFT code's and VASP's mean charges of an element differed by 0.01 e in the median, and by about 0.3 e at most, in perchlorates, where our DFT code's match a calculation with all the electrons."}, "notes": ["Sites are numbered by element in the order of the structure's list, and are given only where an element's atoms differ by 0.05 e or more.", "A Bader charge is not an oxidation state: in a salt it's usually smaller, and in an alloy it also counts how the atoms share the space.", "Our own script averages the atoms' charges, and gives any maximum of the density on a bond between two like atoms of a non-metal or metalloid to those atoms.", "Electrons between the atoms, as in an electride, count as an atom's unless the density has a maximum there.", "The remaining notes are on the crystal's structure and ground state.", "r²SCAN leaves the 4f electron of trivalent Ce at the Fermi level, which can make an insulator a metal. A partly filled 4f shell has several states in r²SCAN, and a calculation can end in one that is up to 0.1 eV per atom above the lowest.", "r²SCAN can give a metal moments that are too large, or that the real one lacks, and can choose the wrong order."], "structure": {"cell": {"a": 3.108, "b": 6.454, "c": 8.281}, "sites": [["Ce", "2a", 0, 0, 0], ["Mn", "4j", 0.5, 0, 0.3452], ["B", "4h", 0, 0.1418, 0.5], ["B", "8l", 0, 0.235, 0.3033]], "relaxed_in": "r²SCAN", "starting_structure": "a calculated one from the Alexandria database"}, "values": {"mean_charges_e": {"Ce": 1.53, "Mn": 0.74, "B": -0.5}, "charges_of_unlike_sites_e": {"B1": -0.54, "B2": -0.48}, "mean_basin_volumes_Å3": {"Ce": 16.6, "Mn": 8.8, "B": 8.1}}, "ground_state": {"method": "r²SCAN", "program": "our DFT code", "energy_above_hull_meV_per_atom": 0, "magnetic_order": "antiferromagnetic"}, "run_times": {"this_property": ["Our DFT code, r²SCAN single point with Bader charges (18 atoms, 560 k-points, spin-polarised): 63 s on 16 vCPUs (Intel Xeon)."]}}